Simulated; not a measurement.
{"formula": "MgNb2O6", "space_group": "Pbcn", "property": "Seebeck coefficient against doping and temperature", "of": {"carriers": "holes"}, "method": {"name": "Boltzmann equation at a constant relaxation time, on r²SCAN's bands with spin–orbit coupling", "program": "The DFT code and BoltzTraP2 26.3.1", "known_error": "In our only tests with gaps over 1 eV in r²SCAN, on three oxides and TiCoSb, whose gaps reach 2.2 eV, it fell short of all 14 measured coefficients, typically by a third. Our checks add no k-points between the lines that a note describes, so a value can occasionally be off by several times what they show, above all where many bands cross near an edge, as in a supercell."}, "notes": ["Each mass is that of one parabolic band with as many holes and the same conductivity or Seebeck coefficient.", "The values without an axis are for grains of all orientations side by side.", "While one sign of carrier conducts, the coefficient depends on how the relaxation time changes with energy, and not on its length. The second set of values has scattering in proportion to the density of states, which in doped crystals missed measurements by more, nearly always falling short, and sometimes had the wrong sign.", "The highest power factor is sought among the dopings of 10¹⁷ to 10²¹ per cm³ that give the coefficient the carriers' own sign, and leave the Fermi level within 0.5 eV of the gap.", "Doping only moves the Fermi level in the static crystal's bands, which is crude at 10²¹ per cm³. Phonon drag and polarons are left out, and whether the crystal can be so doped or so heated isn't calculated.", "The remaining notes are on the crystal's structure and ground state.", "In a wide-gap oxide of Ti, V, Nb, Ta, Mo or W, the gap in r²SCAN is typically 0 to 15% below the measured edge of absorption, by our tests."], "values": {"net_doping_per_cm3": [1e+18, 1e+19, 1e+20, 1e+21], "seebeck_coefficient_microvolt_per_K": {"300 K": [730, 532, 340, 173], "600 K": [825, 626, 428, 234], "900 K": [861, 662, 464, 266]}, "seebeck_coefficient_with_scattering_by_density_of_states_microvolt_per_K": {"300 K": [601, 404, 212, 72], "600 K": [740, 542, 345, 164], "900 K": [806, 608, 410, 218]}, "seebeck_coefficient_by_axis_microvolt_per_K": {"a": {"300 K": [null, null, null, null], "600 K": [null, null, null, null], "900 K": [null, null, null, null]}, "b": {"300 K": [702, 505, 314, 158], "600 K": [817, 618, 421, 230], "900 K": [865, 667, 469, 273]}, "c": {"300 K": [726, 528, 334, 163], "600 K": [815, 617, 419, 224], "900 K": [850, 651, 453, 255]}}, "conductivity_over_relaxation_time_1e18_per_ohm_m_s": {"300 K": [0.0063, 0.063, 0.61, null], "600 K": [null, null, null, null], "900 K": [null, null, null, null]}, "conductivity_over_relaxation_time_by_axis_1e18_per_ohm_m_s": {"a": {"300 K": [null, null, null, null], "600 K": [null, null, null, null], "900 K": [null, null, null, null]}, "b": {"300 K": [0.0058, 0.058, 0.55, 4.2], "600 K": [0.0032, 0.032, 0.32, 2.9], "900 K": [0.0024, 0.024, 0.24, 2.3]}, "c": {"300 K": [0.0091, 0.091, 0.89, 7.3], "600 K": [0.0055, 0.055, 0.55, 5.1], "900 K": [0.004, 0.04, 0.39, 3.7]}}, "fermi_level_below_the_valence_band_top_eV": {"300 K": [-0.14, -0.08, -0.02, 0.05], "600 K": [-0.37, -0.25, -0.13, -0.01], "900 K": [-0.62, -0.44, -0.26, -0.07]}, "conductivity_mass_in_electron_masses": {"300 K": [4.5, 4.5, 4.6, null], "600 K": [null, null, null, null], "900 K": [null, null, null, null]}, "seebeck_mass_in_electron_masses": {"300 K": [6.2, 6.2, 6.5, 7.6], "600 K": [6.5, 6.5, 6.5, 6.4], "900 K": [5.7, 5.7, 5.7, 5.6]}, "highest_power_factor_over_relaxation_time_1e10_W_per_m_K2_s": {"300 K": null, "600 K": null, "900 K": null}, "doping_at_that_power_factor_per_cm3": {"300 K": null, "600 K": null, "900 K": null}, "seebeck_coefficient_at_that_power_factor_microvolt_per_K": {"300 K": null, "600 K": null, "900 K": null}, "gap_of_these_bands_eV": 4.11}, "structure": {"cell": {"a": 14.218, "b": 5.716, "c": 5.028}, "sites": [["Mg", "4c", 0, 0.1655, 0.25], ["Nb", "8d", 0.1597, 0.3161, 0.748], ["O", "8d", 0.0793, 0.1154, 0.5904], ["O", "8d", 0.0958, 0.3948, 0.0714], ["O", "8d", 0.2444, 0.375, 0.4202]], "relaxed_in": "r²SCAN", "starting_structure": "a measured one from the Crystallography Open Database"}, "ground_state": {"method": "r²SCAN", "program": "dft", "energy_above_hull_meV_per_atom": 0, "magnetic_order": "none"}, "notes_on_the_results": {"notes": ["The bands have a gap of 4.11 eV, against a gap of 4.11 eV without spin–orbit coupling.", "The sums count the calculated bands' states within 1.2 eV of the band edges, with BoltzTraP2's limit on the Fermi function's argument (fd._FD_XMAX) set to 60. For the second set, our script finds the mean squared velocity at each energy in bins of 0.005 meV, on up to eight randomly shifted k-meshes.", "BoltzTraP2 interpolated the bands from 270 k-points that symmetry leaves distinct, and misses further points near the edges by about 1 meV. The crystal's lattice planes lie up to 14.2 Å apart, so each k-point near a band edge was put on a line of 16 across the zone, at right angles to those planes. As a check, the sums were repeated with lines of half as many, and with a Fourier series that is smoother from one line to the next, each time with other random shifts. That changes the given tables of Seebeck coefficients and conductivities by 5% or less, with a coefficient's size taken as at least 86 μV/K and at most 500. Any that it changes by over 5%, or doesn't give, is null, as is an axis's coefficient wherever its conductivity is. So is any mass or power factor that rests on one, or itself changes by over 10%, or whose best doping isn't settled."]}, "run_times": {"this_property": ["r²SCAN+SOC single point with band energies, 4 runs (36 atoms, 24 k-points): from 38 s (bands at 27 k-points) to 4.6 min (bands at 114 k-points) on 16 vCPUs, summing to 11 min.", "BoltzTraP2, band interpolation and Boltzmann transport, 3 runs (36 atoms, 41 bands): from 46 s (150 irreducible k-points) to 89 s (270 irreducible k-points) on 4 vCPUs (AMD EPYC), summing to 3.3 min.", "Together these used 3.0 vCPU-hours."]}}